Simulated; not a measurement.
{"subject": "Segregation of P in place of Co to the coincidence interface of Si-terminated CoSi2(111) with Si-terminated 3C-SiC(111)", "series": ["Guests in place of Co at the coincidence interface of Si-terminated CoSi2(111) with Si-terminated 3C-SiC(111), in which the guest changes", "P in place of Co at the interfaces of CoSi2 (fluorite), in which the other material or the faces that meet changes"], "method": "Plane-wave PAW r²SCAN, at a cutoff of 510 eV, with no spin–orbit coupling, zero-point energy or entropy. The periodic cell has 212 sites and one guest for every 1.10 nm² of the interface, 11.3 Å from its images. Its size is fixed, and its second interface, whose atoms are held, is 12.5 Å away across the CoSi2. The learned potential PET-MAD proposed forms at the interface from 30 starts. r²SCAN relaxed 4 of those forms, mostly the likeliest to be lowest. The perfect crystal, in a cell of 96 sites, was searched likewise. Throughout, the perfect crystal included, the guest replaces one Co atom. It may prefer another sort of site, which isn't compared here. A guest beside a vacancy wasn't tried, and a large one may lie lower there. Nor was it tried on the sites of the SiC or inside that, where it may lie lower. Relaxations ran to 0.015 eV/Å, looser than the program's default, on 4 k-points with a Gaussian smearing of 0.25 eV. Each energy is a single point on 25 k-points, at a smearing of 0.15 eV, with a search for lower electronic states, extrapolated to no smearing. In those the program solves a few k-points and interpolates to the rest, which isn't its default, and the search's trials take a coarser mesh. The other cells' meshes are about as dense. The other methods are such single points on r²SCAN's lowest structures, scaled to their own volume of CoSi2: PBEsol (390 eV, lengths × 0.9993) and RPBE (390 eV, lengths × 1.0144). Neighbours are an element's atoms up to 1.25 times as far as its nearest. A segregation energy is a form's energy less that of the guest's lowest form in the perfect crystal, so a negative one means that the interface binds it. Whether the guest would dissolve or precipitate isn't tested.", "known_errors": "In our tests on 6 cases at interfaces, twice the area moved the lowest segregation energy by 0.04 eV on average (8% of the mean size, and at most 0.11 eV), and the change in the work of separation by 0.07 eV on average (8% of the mean size, and at most 0.18 eV). Harder searches on other potentials found a form over 0.05 eV lower, in the bulk or at the interface, in none of 20 random cases, and on the faces in 4 of 20. None of those tests had a compound wire or SiO2. ", "lab_check": "Too few measurements could be compared to pass or fail our segregation energies at interfaces. Against the only one, a loosely measured enthalpy at Al's interface with Al₂O₃, r²SCAN bound the guest too weakly, by 57% of the measured size.", "clean_interface": {"method": "r²SCAN", "surface_cells_of_wire_and_partner": [9, 13], "angle_between_their_shortest_lattice_vectors_deg": 13.9, "wire_strain_percent": 0, "partner_principal_strains_percent": [1.5, 1.5], "wire_thickness_A": 12.5, "partner_thickness_A": 10.2, "wire_atoms_in_a_full_layer": 27, "wire_atoms_added_at_the_interface": 0, "wires_outer_layers": [{"atoms": 27, "spacing_from_the_partners_first_layer_A": 2.81}], "pairs_across_the_interface": {"Co-C": {"shortest_A": 3.48}, "Co-Si": {"shortest_A": 2.53, "within_2.84_A": {"pairs_per_nm2": 5.4, "mean_A": 2.58}}, "Si-C": {"shortest_A": 2.94}, "Si-Si": {"shortest_A": 2.36, "within_2.66_A": {"pairs_per_nm2": 8.2, "mean_A": 2.46}}}, "a_layer_of_the_wire": "It has 3 planes, over which its values are means. The outermost plane is 2.18 Å from the partner's first layer.", "work_of_separation_J_m2": 2.98, "work_of_parting_one_layer_within_the_wire_J_m2": 3.09, "found_by": "learned potentials' searches over translations and the number of the wire's formula units, with the lowest forms relaxed in r²SCAN. The orientation and termination were chosen, and the interface was kept sharp."}, "in_the_perfect_crystal": [{"form": "in place of Co", "r²SCAN": {"site_without_the_guest": {"neighbours": "8 Si at a mean 2.30 Å", "Voronoi_volume_A3": 10.6}, "guest_to_neighbours_A": {"Si": [2.45, 2.45, 2.46, 2.46, 2.46, 2.46, 2.46, 2.46]}, "guest_Voronoi_volume_A3": 12.8, "largest_move_of_the_host_A": 0.15, "guest_Bader_charge_e": -1.69}}], "at_the_interface": [{"form": "in place of Co, 1.9 Å from the plane", "such_places_per_nm2": 2.72, "r²SCAN": {"site_without_the_guest": {"neighbours": "7 Si at a mean 2.26 Å", "Voronoi_volume_A3": 11.5}, "guest_to_neighbours_A": {"Si": [2.31, 2.34, 2.35, 2.36, 2.46, 2.49, 2.49]}, "guest_Voronoi_volume_A3": 13.3, "largest_move_of_the_host_A": 0.22, "guest_Bader_charge_e": -1.82, "segregation_energy_eV": -0.25}}, {"form": "in place of Co, 0.9 Å from the plane (the roomiest site)", "such_places_per_nm2": 2.72, "r²SCAN": {"site_without_the_guest": {"neighbours": "8 Si at a mean 2.37 Å", "Voronoi_volume_A3": 11.7}, "guest_off_that_site_A": 0.93, "guest_to_neighbours_A": {"Si": [2.27, 2.28, 2.35, 2.44, 2.5, 2.8], "C": [3.02, 3.38, 3.5]}, "guest_Voronoi_volume_A3": 14.0, "largest_move_of_the_host_A": 0.48, "guest_Bader_charge_e": -1.52, "segregation_energy_eV": 0.28}}, {"form": "in place of Co, 1.5 Å from the plane (the tightest site)", "such_places_per_nm2": 2.72, "r²SCAN": {"site_without_the_guest": {"neighbours": "8 Si at a mean 2.33 Å", "Voronoi_volume_A3": 11.2}, "guest_off_that_site_A": 0.53, "guest_to_neighbours_A": {"Si": [2.32, 2.32, 2.37, 2.38, 2.46, 2.48, 2.5]}, "guest_Voronoi_volume_A3": 13.2, "largest_move_of_the_host_A": 0.63, "guest_Bader_charge_e": -1.81, "segregation_energy_eV": 0.37}}], "lowest_form": {"segregation_energy_eV": {"r²SCAN": -0.25, "PBEsol": -0.3, "RPBE": -0.29}, "agreement": "The methods agree on the sign. In r²SCAN, PBEsol and RPBE the interface binds the guest. They span 0.05 eV, or 17% of the largest."}, "cohesion": {"method": "The cell is parted between its two materials by 13 Å of vacuum, with a dipole correction, and relaxed. The change in the work of separation is the guest's energy on the faces less that in its lowest form at the interface (Rice and Wang's measure), so a positive one strengthens it and a negative one embrittles it. This is ideal brittle parting, with no plasticity, and it matters only as far as the guest gathers there. r²SCAN relaxed 2 of the potential's forms on the faces. The two materials stay joined at the cell's second interface.", "lab_check": "This sort missed its lab check, of the sign of a guest's effect on adhesion. With the guest in the lowest form that counted on either face, r²SCAN (in some cases r²SCAN+rVV10) had the right sign in 12 of 13 cases where it lowers a measured adhesion, and in 6 of 11 where it raises one (3 of 11 before we found values on oxides' faces unsound, and stopped counting them). With the guest kept on the wire's face those were 9 of 13 and 9 of 11. Most of the measurements are loose, and a bare face can be far more reactive than a real one.", "doubts": ["Some of these results are doubtful; see the notes after them."], "with_the_guest_on_the_face_of_the_wire": {"form": "in place of Co, 0.3 Å beneath the outermost plane of the face of CoSi2, though open to the vacuum", "r²SCAN": {"site_without_the_guest": {"neighbours": "7 Si at a mean 2.29 Å"}, "guest_off_that_site_A": 0.37, "guest_to_neighbours_A": {"Si": [2.4, 2.4, 2.4, 2.53, 2.54, 2.54, 2.76]}, "largest_move_of_the_host_A": 0.24, "guest_Bader_charge_e": -1.31, "change_in_work_function_eV": -0.22, "segregation_energy_eV": -1.73}, "change_in_work_of_separation_eV_per_guest": {"r²SCAN": -1.48, "PBEsol": -1.37, "RPBE": -1.28}, "at_this_coverage": {"r²SCAN": {"J_m2": -0.22, "percent_of_the_clean_work": -7.2}}, "agreement": "The methods agree on the sign. In r²SCAN, PBEsol and RPBE it lowers the work of this parting, which may not be the easiest. They span 0.20 eV, or 14% of the largest."}, "with_the_guest_on_the_face_of_the_other_material": "No form there counted, so there's no value, though that parting may be the easier one.", "notes_on_the_results": {"doubts": ["In r²SCAN, PBEsol and RPBE, on the faces, the cell without the guest is magnetic, and the guest can change its moments."]}}, "structure": {"about": "The lowest form at the interface, relaxed in r²SCAN, in Å, from the guest outwards. The interface is normal to z.", "cell": [[11.276, 0.0, 0.0], [-5.638, 9.765, 0.0], [0.0, 0.0, 22.622]], "atoms": "P 0.00 0.00 0.00; Si 1.95 -1.04 0.68; Si -1.83 -1.20 0.82; Si -0.05 2.24 0.69; Si -0.03 0.02 -2.36; Si 1.98 1.18 -0.84; Si -2.00 1.27 -0.74; Si -0.15 -2.38 -0.73; Si -0.85 -1.33 2.96; Si 0.06 1.66 2.95; C 0.48 -0.10 3.53; Co -3.58 0.07 0.31; Co -0.08 -2.15 -2.93; Co 1.70 -3.23 0.23; Co -1.92 1.13 -2.95; Co 1.76 3.26 -0.11; Co 1.82 1.12 -3.03; Co 3.73 0.04 -0.10; Si 2.22 -0.63 2.96; Co -1.95 3.38 0.24; Co -2.01 -3.35 0.22; Si -3.07 0.83 2.82; Si 3.66 -2.14 -0.74; Si 1.82 -3.23 -2.20; Si 3.67 2.22 0.64; Si 1.82 -1.06 -3.79; Si -3.80 0.03 -2.16; Si -1.97 -1.08 -3.78; Si -0.06 2.23 -3.79; Si 3.73 0.04 -2.33; C -1.72 2.08 3.48; Si -2.00 -3.26 -2.19; Si -3.84 -2.13 -0.61; Si 1.80 3.31 -2.34; Si -3.77 2.23 0.71; Si -1.95 3.34 -2.21; Si -0.12 -4.42 0.72; C -2.58 -0.86 3.59; Si -0.11 4.48 -0.70; C -0.33 -3.08 3.49; Si 1.41 -3.59 2.74; C 1.39 2.89 3.54; Si 3.12 2.37 2.93; C 2.73 -2.39 3.47; C 3.52 0.61 3.54; Si -2.10 3.82 2.74; Co 3.70 -2.14 -3.00; Co -3.83 -2.12 -2.91; Co -0.09 4.41 -2.96; Si -3.85 -2.12 3.08; Si -1.64 -4.28 2.83; Si 0.49 -0.11 5.43; Si 1.01 4.65 2.92; Si 3.63 -4.22 0.66; Si -0.04 -2.10 -5.22; Si -1.92 1.03 -5.27; Si -0.08 -4.30 -3.76; Si 1.82 1.12 -5.30; Si 3.71 2.20 -3.79; Si 5.63 -0.86 0.75; Si -5.60 1.11 -0.68; Si -3.80 2.20 -3.75; Si -3.84 4.38 -0.71; Si 5.25 0.07 2.93; Si -1.70 2.13 5.38; Si 4.49 -2.95 2.81; C -4.77 1.38 3.48; Si -2.56 -0.86 5.46; C -1.25 0.39 6.03; Si -0.35 -3.11 5.38; C -3.37 -3.85 3.57; Co 5.48 -3.08 0.31; Si 1.38 2.89 5.42; C 0.94 -1.87 6.01; C 1.80 1.13 6.03; Co 1.84 -1.01 -6.11; Si 2.69 -2.40 5.38; Co -0.04 2.16 -6.10; Co -5.66 1.13 -2.95; Co -5.63 3.23 0.24; Si 3.53 0.62 5.43; Co -1.90 -1.16 -6.12; Co -3.83 4.38 -2.97; Si -5.20 3.16 2.74; C -3.84 4.38 3.39; Si 5.57 -3.19 -2.15; Si -0.05 4.34 -5.24; Si 3.70 -4.29 -3.78; Si 3.76 -2.08 -5.30; Si 5.61 -1.04 -3.79; Si -3.83 -2.13 -5.27; C -2.08 -2.61 6.02; C -0.37 3.37 6.01; Si -0.08 0.01 -6.93; C 5.70 -1.66 3.58; Si -5.70 3.29 -2.19; Si -4.73 1.39 5.38; C 3.96 -1.14 6.03; C -3.42 2.64 5.98; C -4.30 -0.36 6.03; Co -0.08 -4.24 -6.08; Co 3.65 2.22 -6.11; Si -3.38 -3.87 5.45; Co -3.85 2.17 -6.07; Si 1.87 -3.20 -6.55; Si -1.95 3.23 -6.55; C 4.87 -4.69 3.47; C 0.08 -4.87 5.98; C 2.69 4.14 6.03; Si -3.82 4.38 -5.23; Si -3.68 0.01 -6.91; Si -5.74 1.14 -5.23; Si 3.72 0.04 -6.93; Si -3.84 4.38 5.31; Si 1.79 3.32 -6.93; C 3.11 -4.15 5.98; Si -2.05 -3.33 -6.91; Si -1.26 0.40 7.92; Si 5.69 -1.65 5.46; Si 0.92 -1.87 7.92; Si 1.80 1.13 7.92; Co 3.74 -4.32 -6.09; Co 5.64 -0.94 -6.13; C -6.89 3.69 3.47; Si 7.30 -4.40 0.72; Si -2.08 -2.61 7.90; Si 4.84 -4.66 5.37; Si 1.78 -0.94 -8.37; Si -0.36 3.39 7.92; Si 0.02 2.18 -8.37; C 0.07 1.65 8.53; C -0.82 -1.33 8.55; Si -1.83 -1.35 -8.39; Si -7.57 4.30 -0.72; C 2.22 -0.63 8.53; Si 3.96 -1.16 7.92; Si -3.42 2.64 7.89; Si -4.30 -0.37 7.90; C -6.45 1.89 6.02; C -3.01 0.89 8.51; C 6.14 -3.41 6.02; Co -7.58 4.37 -3.01; Si 0.08 -4.87 7.89; Si -5.74 3.33 -6.54; Si -3.58 2.12 -8.35; Si 2.70 4.14 7.92; Co -0.12 -0.05 -9.36; Si 5.51 -3.07 -6.92; C 1.38 -3.63 8.52; Si 7.42 -4.27 -3.79; Si 3.60 2.15 -8.37; C 3.11 2.37 8.53; Co 1.56 -3.24 -8.69; Si 3.10 -4.15 7.89; Si -6.87 3.65 5.38; Si -0.28 -4.47 -8.35; C -3.84 -2.13 8.44; Co -1.86 3.53 -8.69; C -2.11 3.87 8.52; C -1.64 -4.35 8.51; C 0.98 4.62 8.55; Co -3.28 0.00 -9.31; Si 3.63 -4.03 -8.35; C 4.42 -2.92 8.51; C 5.24 0.09 8.55; Co 3.78 0.06 -9.36; Co 1.74 3.38 -9.36; Si -0.23 -2.53 -9.81; Si -1.76 1.62 -9.86; Si 1.80 1.13 -9.98; Si 5.77 -0.78 -8.39; Co -2.27 -3.67 -9.31; Si -7.67 4.41 -5.29; Si -6.44 1.87 7.92; C -5.14 3.14 8.52; Co 7.32 -4.28 -6.13; Si 0.06 1.65 10.41; Si 6.15 -3.41 7.90; Si -0.84 -1.28 10.47; Si 3.16 -2.20 -9.86; Si 2.22 -0.64 10.41; Co -5.57 3.10 -8.69; Si -3.84 -2.13 -9.88; Si -0.35 4.71 -9.81; Si -3.07 0.85 10.41; Co 5.32 -2.71 -9.31; C 0.51 -0.05 11.09; Si 1.40 -3.61 10.43; Si 3.12 2.38 10.41; Si -3.84 -2.13 10.29; Si -5.29 1.20 -9.81; Si -3.84 4.38 -9.63; C -1.71 2.07 10.96; Si -2.10 3.84 10.43; Si -1.64 -4.28 10.41; C -2.66 -0.86 11.03; C -0.31 -3.01 10.99; Si 1.04 4.62 10.47; C 1.42 2.84 11.09; C 2.74 -2.38 10.96; C 3.47 0.60 11.09; Si 5.20 0.04 10.47; Si 4.48 -2.95 10.41; Si 7.11 -4.25 -8.39; Si -5.17 3.15 10.43; C -4.83 1.37 10.99; C -3.33 -3.78 11.03; C -3.84 4.38 11.07; C 5.75 -1.74 11.03; Si -7.27 3.97 -9.86; C 4.91 -4.74 10.99; C -6.90 3.70 10.96"}, "run_times": ["relaxations with the learned potential PET-MAD, which propose the guest's sites, 3 runs (96 to 212 atoms): 59 to 384 s each on 16 vCPUs (AMD EPYC, Intel Xeon).", "r²SCAN relaxation, 11 runs (96 to 212 atoms): 70 to 810 s each on 8 vCPUs (AMD EPYC, Intel Xeon).", "r²SCAN single point, with a search for lower electronic states, in the DFT code, 2 runs (96 atoms): 358 to 477 s each on 8 vCPUs (AMD EPYC).", "PBEsol stresses of the perfect crystal, for its lattice, in the DFT code (3 atoms): 6 s on 16 vCPUs (AMD EPYC).", "PBEsol single point, with a search for lower electronic states, in the DFT code, 2 runs (96 atoms): 156 to 176 s each on 8 vCPUs (AMD EPYC).", "RPBE stresses of the perfect crystal, for its lattice, in the DFT code (3 atoms): 6 s on 16 vCPUs (AMD EPYC).", "RPBE single point, with a search for lower electronic states, in the DFT code, 2 runs (96 atoms): 163 to 171 s each on 8 vCPUs (AMD EPYC).", "r²SCAN single point, with a search for lower electronic states, in the DFT code, 4 runs (212 atoms): 862 to 1,822 s each on 16 vCPUs (AMD EPYC, Intel Xeon).", "PBEsol single point, with a search for lower electronic states, in the DFT code, 2 runs (212 atoms): 22 to 24 s each on one H100.", "PBEsol single point, with a search for lower electronic states, in the DFT code (212 atoms): 337 s on 16 vCPUs (AMD EPYC).", "RPBE single point, with a search for lower electronic states, in the DFT code, 2 runs (212 atoms): 21 to 33 s each on one H100.", "RPBE single point, with a search for lower electronic states, in the DFT code (212 atoms): 403 s on 16 vCPUs (AMD EPYC).", "r²SCAN relaxation (212 atoms): 798 s on 16 vCPUs (AMD EPYC).", "r²SCAN relaxation, 4 runs (212 atoms): 20 to 37 s each on one H100.", "r²SCAN single point, with a search for lower electronic states, in the DFT code, 2 runs (212 atoms): 37 to 103 s each on one H200.", "r²SCAN relaxation (212 atoms): 20 s on one H200.", "r²SCAN single point, with a search for lower electronic states, in the DFT code, 2 runs (212 atoms): 35 to 42 s each on one H100.", "PBEsol single point, with a search for lower electronic states, in the DFT code (212 atoms): 22 s on one H200.", "RPBE single point, with a search for lower electronic states, in the DFT code (212 atoms): 21 s on one H200."]}